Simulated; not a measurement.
{"formula": "ZnScAlO4", "space_group": "Imma", "property": "spin–orbit splittings at the band edges", "method": {"name": "r²SCAN with spin–orbit coupling", "program": "dft", "known_error": "In our tests on 11 semiconductors with no atom heavier than tellurium, r²SCAN's split-off energies were typically 5% under the measured ones (in Carrier and Wei, arXiv:cond-mat/0403409), while its gaps are usually too narrow, and its spin splittings have had only one test against measurement (Sakano et al., arXiv:1205.3005)."}, "notes": ["The bands, and so the gap, were made self-consistent with spin–orbit coupling, with no atom moved.", "The crystal has an inversion, which with time reversal keeps every level twofold, so no band's spins are split.", "The remaining notes are on the crystal's structure and ground state.", "The gap in r²SCAN is typically 20 to 30% too narrow, by our tests."], "values": {"r²SCAN_gap_without_the_coupling_eV": 4.05, "r²SCAN_gap_with_the_coupling_eV": 4.04, "valence_top_at": "Γ", "conduction_bottom_at": "Γ", "valence_spin_splitting_meV": 0, "valence_spin_splitting_coefficient_α_eV_Å": 0, "conduction_spin_splitting_meV": 0, "conduction_spin_splitting_coefficient_α_eV_Å": 0}, "structure": {"cell": {"a": 5.839, "b": 6.059, "c": 8.416}, "sites": [["Zn", "4e", 0, 0.25, 0.6237], ["Sc", "4a", 0, 0, 0], ["Al", "4c", 0.25, 0.25, 0.25], ["O", "8h", 0, 0.0345, 0.248], ["O", "8i", 0.2387, 0.25, 0.0226]], "relaxed_in": "r²SCAN", "starting_structure": "a calculated one from the Alexandria database"}, "ground_state": {"method": "r²SCAN", "program": "dft", "energy_above_hull_meV_per_atom": 72, "magnetic_order": "none"}, "notes_on_the_results": {"notes": ["Without the coupling, the valence edge at Γ has three levels within 93 meV. With it, the second pair of levels there lies 50 meV lower than the first, and the third 95 meV lower. The closest fit to one threefold level has a split-off energy of 15 meV. That doesn't count as a value, since unrelated levels can fit so small an energy by chance.", "Without the coupling, the conduction edge isn't a threefold level that lies clear of the other bands, so it gets no split-off energy."]}, "run_times": {"this_property": ["r²SCAN+SOC single point with band energies (14 atoms, 4×4×4 k-mesh, with a search for the band edges over many further k-points): 7 s on 16 vCPUs (AMD EPYC)."]}}